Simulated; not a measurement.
{"formula": "TlMoH2Br8", "space_group": "P-1", "property": "band gap", "method": {"name": "HSE06, without phonons or spin–orbit coupling", "program": "dft", "known_error": "In our one test on a magnet of a 4d or 5d metal HSE06's gap was about 2 eV wider than the measured one, and in 44 magnetic insulators of 3d metals it missed by 0.7 eV on average."}, "notes": ["The least direct gap is taken within one spin.", "Spin–orbit coupling, which is left out, may narrow or close this gap.", "In our tests on 202 insulators with thallium, it took 0.15 eV off the gap in the median, and up to 1.0.", "HSE06's band edges were sought on its k-mesh, at points where the ground state's bands lie at or near their edges, and where its own levels pointed to a narrower gap. So a place that symmetry doesn't fix is usually taken from those bands, and is only rough.", "An atomic sphere holds only a third to three quarters of a 4d or 5d ion's spin.", "Coordinates of k are in the reciprocal axes of the conventional cell.", "The remaining notes are on the crystal's structure and ground state.", "r²SCAN+U+rVV10 can choose the wrong magnetic order, or give one to a crystal that really has none."], "caution": "The crystal's structure or ground state is in some doubt; see the notes after the results.", "values": {"band_gap_eV": 0.57, "gap_type": "between opposite spins", "valence_top_at": "zone-boundary point k = (0, 0, 0.5)", "conduction_bottom_at": "near k = (0.41, 0.24, −0.21)", "least_direct_gap_eV": 1.07, "least_direct_gap_at": "near k = (0.27, −0.04, 0.48)", "band_gap_with_spin_orbit_eV": null, "sizes_of_the_largest_moments_within_atomic_spheres_μB": {"Mo": 1.34, "Tl": 0.19, "Br": 0.1}}, "structure": {"cell": {"a": 6.711, "b": 7.32, "c": 7.425, "alpha": 67.75, "beta": 88.38, "gamma": 87.37}, "sites": [["Tl", "1a", 0, 0, 0], ["Mo", "1g", 0, 0.5, 0.5], ["H", "2i", 0.2936, 0.317, 0.127], ["Br", "2i", 0.1658, 0.1543, 0.6052], ["Br", "2i", 0.1796, 0.5969, 0.1633], ["Br", "2i", 0.2885, 0.6152, 0.6277], ["Br", "2i", 0.3803, 0.1235, 0.1501]], "relaxed_in": "r²SCAN+U+rVV10 (U = 2.7 eV on Mo)", "starting_structure": "a calculated one from the Alexandria database"}, "ground_state": {"method": "r²SCAN+U+rVV10", "program": "dft", "energy_above_hull_meV_per_atom": 92, "band_gap_eV": 0.16, "band_gap_with_spin_orbit_eV": 0.12, "magnetic_order": "ferromagnetic", "kind_of_order_is_decided_in_this_method": false}, "notes_on_the_results": {"notes": ["The valence top is in the minority spin, and the conduction bottom in the other.", "HSE06 with spin–orbit coupling isn't set up here for magnets. The change that the coupling makes in r²SCAN+U+rVV10 would leave a gap of 0.52 eV, but what it does to this partly filled shell there needn't hold in HSE06.", "The remaining notes are on the crystal's structure and ground state.", "The magnetic order is undecided, since the lowest states are too close to rank with confidence.", "The gap depends on the order: in r²SCAN+U+rVV10 and on the same k-points, another state, with opposed spins and no net moment, has a gap that is 0.06 eV wider.", "The gap in r²SCAN+U+rVV10 may be too narrow, but a U on Mo or W can also open a gap in a crystal that is really a metal."]}, "run_times": {"this_property": ["HSE06 single point with band energies, 7 runs (12 atoms, 3×3×3 k-mesh, spin-polarised): from 40 s (bands at 11 k-points) to 99 s (bands at 15 k-points) on 16 vCPUs, summing to 7.9 min.", "PBEsol+U single point, 6 runs (12 atoms, 8 k-points, spin-polarised): 15 to 22 s each on 4 vCPUs (Intel Xeon), summing to 1.7 min.", "PBEsol+U search for the lowest filling of the orbitals (12 atoms, 8 k-points, spin-polarised, light settings): 69 s on 4 vCPUs (Intel Xeon).", "Together these used 2.3 vCPU-hours."]}}